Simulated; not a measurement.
{"formula": "Ag3ScSb3Se8", "space_group": "R-3m", "property": "orbital make-up of the electronic states", "method": {"name": "r²SCAN, with Löwdin's projections of the states", "program": "our DFT code", "known_error": "In our tests on 61 crystals, our DFT code and VASP agreed within 0.05 eV on a centre and 1 point on a share nine times in ten, but another choice of orbitals often changes a share by 10 to 60% of itself, and typically moves a centre by 0.1 eV, or by 0.3 for an early metal's d and 0.7 for a metal's p."}, "notes": ["Our DFT code projects the states on free atoms' orbitals, made orthogonal by Löwdin's method, and our own script averages over energy, so counts and shares are approximate.", "A shell's centre is the mean energy of the middle 80% of its filled states, over all its element's atoms, and its marks are the means around their 10% and 90% points. Its count includes its share of the bonds, so a formally empty shell has one too.", "Energies are from the Fermi level, and states are counted down to −12 eV, or −17 for Sc 3d, Sb 5s, Sb 5p and Se 4p. A shell may have gaps between its marks, so its centre is a mean and needn't be a level. Weight in a distant band can pull a mark far out, and the centre too.", "Densities of states are of both spins, and are converged to about 5%, except beside narrow peaks and in dips. Those at the Fermi level are averaged over about 0.1 eV, so beside a steep edge they take in its tail.", "The rest of the states lies in shells that aren't named, such as most elements' outer s, or in no orbital, as between the atoms. Most metals' empty p shells aren't projected on, so their neighbours' counts and shares take in part of that weight.", "The d shell of Sc is wide enough to take in part of the neighbours' states, so its weight in the filled states and at the Fermi level can be too high.", "These states are calculated without spin–orbit coupling, which would split Sb 5p and Se 4p."], "values": {"filled_shells": {"Ag 4d": {"electrons_per_atom": 9.8, "centre_eV": -3.97, "lower_mark_eV": -4.9, "upper_mark_eV": -2.5}, "Sc 3d": {"electrons_per_atom": 1.6, "centre_eV": null, "lower_mark_eV": null, "upper_mark_eV": -1.0}, "Sb 5s": {"electrons_per_atom": 1.9, "centre_eV": -8.78, "lower_mark_eV": -13.0, "upper_mark_eV": -1.8}, "Sb 5p": {"electrons_per_atom": 2.4, "centre_eV": null, "lower_mark_eV": null, "upper_mark_eV": -1.7}, "Se 4p": {"electrons_per_atom": 4.6, "centre_eV": -2.98, "lower_mark_eV": -5.7, "upper_mark_eV": -1.0}}, "states_at_the_fermi_level_per_eV_per_atom": 0.25, "mean_states_per_eV_per_atom_in_ranges_from_the_fermi_level": {"−1.5 to 0 eV": 0.48, "−0.3 to 0 eV": 0.24, "0 to 0.3 eV": 0.19, "0 to 1.5 eV": 0.16}, "shares_at_the_fermi_level_percent": {"Se 4p": 64, "Sb 5s": 14, "Ag 4d": 10, "Sb 5p": 4, "Sc 3d": 4, "the rest": 4}, "states_at_the_fermi_level_per_eV_per_atom_of_its_element": {"Ag 4d": 0.12, "Sc 3d": 0.16, "Sb 5s": 0.18, "Sb 5p": 0.057, "Se 4p": 0.3}}, "structure": {"cell": {"a": 8.053, "c": 19.537}, "sites": [["Ag", "9d", 0.5, 0, 0.5], ["Sc", "3a", 0, 0, 0], ["Sb", "9e", 0.5, 0, 0], ["Se", "6c", 0, 0, 0.2475], ["Se", "18h", 0.1609, 0.8391, 0.0811]], "relaxed_in": "r²SCAN", "starting_structure": "a calculated one from the Alexandria database"}, "ground_state": {"method": "r²SCAN", "program": "our DFT code", "energy_above_hull_meV_per_atom": 20, "magnetic_order": "none"}, "notes_on_the_results": {"notes": ["Part of Sc 3d lies far down, among the s bands, which pull its lower mark down to −9.3 eV, and can pull its centre too, which comes out at −2.75 eV, so neither is given as a value.", "Part of Sb 5p lies far down, among the s bands, which pull its lower mark down to −11.7 eV, and can pull its centre too, which comes out at −4.66 eV, so neither is given as a value.", "Within 1.5 eV of the Fermi level the density of states, per eV and atom and averaged over about 0.1 eV, is highest (0.88) at the lower end of that range. Within 1.5 eV of the Fermi level it is lowest (0.003) at +0.60 eV."]}, "run_times": {"this_property": ["Our DFT code, r²SCAN single point with density of states (15 atoms, 6×6×6 k-mesh, 10×10×10 k-mesh for the density of states): 41 s on 16 vCPUs (AMD EPYC)."]}}